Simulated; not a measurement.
{"formula": "PtCuSi", "space_group": "F-43m", "property": "relaxed structure and formation energy", "method": {"name": "r²SCAN", "program": "our DFT code", "known_error": "On alloys and other crystals with few anions or none in our tests, it missed measured formation enthalpies by 0.05 eV per atom and volumes by 1.5% on average. Its competing phases and elements may have used any of our builds. Put on one zero, their energies agreed within 0.13 meV per atom in nine of ten, but about one magnetic run in fifty ended in another state."}, "notes": ["A learned potential took the relaxation's first steps, and DFT finished it. No distortion of lower symmetry was looked for, except any that an order of spins or orbitals brings, so the crystal may be unstable against one.", "The values with spin–orbit coupling rest on a further run, with no atom moved. All the others leave it out. In our tests on six compounds, our DFT code and VASP differed by 0.01 eV per atom on average in the coupling's effect on the formation energy.", "The hull is built from a list of measured and predicted phases of these elements, in the same method. Most of those were relaxed by a learned potential and then loosely by DFT, which in a few left the potential's cell as it was.", "In our tests the cohesive energies of 22 transition metals missed by 0.4 eV per atom on average, and a compound carries its elements' errors in proportion.", "The states at the Fermi level are averaged over about 0.1 eV.", "The formation energy is relative to fcc Pt, fcc Cu and diamond Si.", "Our list of phases has no other structure of this formula, so none was compared."], "structure": {"cell": {"a": 5.596}, "sites": [["Pt", "4a", 0, 0, 0], ["Cu", "4b", 0.5, 0.5, 0.5], ["Si", "4c", 0.25, 0.25, 0.25]], "relaxed_in": "r²SCAN", "before_relaxation": {"source": "a calculated one from the Open Quantum Materials Database", "space_group": "F-43m", "cell": {"a": 5.635}, "sites": [["Pt", "4a", 0, 0, 0], ["Cu", "4b", 0.5, 0.5, 0.5], ["Si", "4c", 0.25, 0.25, 0.25]]}}, "values": {"formation_energy_eV_per_atom": -0.402, "energy_above_hull_meV_per_atom": 58, "cohesive_energy_eV_per_atom": 5.15, "band_gap_eV": 0.0, "states_at_fermi_level_per_eV_per_atom": 0.4, "unenhanced_sommerfeld_coefficient_mJ_per_K2_per_mol_of_atoms": 0.94, "density_g_per_cm3": 10.87, "volume_Å3_per_atom": 14.61, "magnetic_order": "none", "formation_energy_with_spin_orbit_eV_per_atom": -0.386, "band_gap_with_spin_orbit_eV": 0.0, "states_at_fermi_level_with_spin_orbit_per_eV_per_atom": 0.4, "dimensions_of_bonding": 3, "is_polar": false, "nearest_neighbours_Å": {"Cu–Si": 2.42, "Pt–Si": 2.42}, "neighbours": {"Pt": "4 Si at 2.42 Å and 6 Cu at 2.80 Å", "Cu": "4 Si at 2.42 Å and 6 Pt at 2.80 Å", "Si": "4 Pt at 2.42 Å and 4 Cu at 2.42 Å"}, "shortest_distances_of_other_pairs_Å": {"Pt–Pt": 3.96, "Cu–Cu": 3.96, "Si–Si": 3.96}, "lowest_mixture_of_other_formulas": [{"formula": "PtSi", "space_group": "Pnma", "share_of_atoms": 0.667, "formation_energy_eV_per_atom": -0.69, "structure_is_from": "the Materials Project"}, {"formula": "Cu", "share_of_atoms": 0.333}], "energy_above_that_mixture_meV_per_atom": 58}, "notes_on_the_results": {"notes": ["No lower state came from starting with parallel spins."]}, "run_times": {"relaxation_and_ground_state": ["The learned potential PET-MAD, first guess at the structure, which DFT may not use (3 atoms): 13 s on 4 vCPUs (AMD EPYC).", "Our DFT code, r²SCAN single point, 4 runs (3 atoms): from 5 s (9×9×9 k-mesh, light settings) to 7 s (6×6×6 k-mesh, spin-polarised) on 4 vCPUs (AMD EPYC), summing to 24 s.", "Our DFT code, r²SCAN relaxation, 2 runs (3 atoms): 9 s (1,024 k-points, 4 steps) and 18 s (17×17×17 k-mesh, 5 steps) on 4 vCPUs (AMD EPYC).", "Our DFT code, r²SCAN single point with band energies (3 atoms, 1,024 k-points, bands at 177 k-points): 8 s on 4 vCPUs (AMD EPYC).", "Our DFT code, r²SCAN single point with density of states (3 atoms, 15×15×15 k-mesh): 7 s on 4 vCPUs (AMD EPYC).", "Our DFT code, r²SCAN+SOC single point with density of states (3 atoms, 15×15×15 k-mesh): 10 s on 16 vCPUs (AMD EPYC).", "Together these used 7.9 vCPU-minutes."]}}